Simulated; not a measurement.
{"formula": "NiTe2", "space_group": "P-3m1", "property": "relaxed structure and ground state", "method": {"name": "r²SCAN", "program": "dft", "spin_orbit_shift_from": {"band gap": "r²SCAN+SOC", "formation energy": "r²SCAN+SOC"}, "in_general": "The crystal is relaxed with density functional theory in a plane-wave PAW code, using r²SCAN, a meta-GGA functional, with spin. DFT starts from a learned potential's guess (PET-MAD or PET-OMat) where that lies near the starting structure, and from the starting structure too where the guess goes far. A few collinear magnetic orders are tried wherever a moment survives, and the relaxation keeps the starting symmetry unless such an order lowers it. All this is at 0 K, for perfectly ordered crystals, without zero-point energy, spin–orbit coupling, a Hubbard U or long-range dispersion forces."}, "values": {"volume_Å3_per_atom": 23.39, "density_g_per_cm3": 7.43, "formation_energy_eV_per_atom": -0.225, "cohesive_energy_eV_per_atom": 3.29, "band_gap_eV": 0.0, "formation_energy_with_spin_orbit_eV_per_atom": -0.224, "band_gap_with_spin_orbit_eV": 0.0, "magnetic_order": "none"}, "structure": {"cell": {"a": 3.862, "c": 5.433}, "sites": [["Ni", "1a", 0, 0, 0], ["Te", "2d", "1/3", "2/3", 0.2392]], "relaxed_in": "r²SCAN", "starting_structure": "a measured one from the Crystallography Open Database", "before_relaxation": {"space_group": "P-3m1", "cell": {"a": 3.869, "c": 5.308}, "sites": [["Ni", "1a", 0, 0, 0], ["Te", "2d", "1/3", "2/3", 0.25]]}}, "measured": ["Measured at an unlisted temperature: a = 3.869 Å and c = 5.308 Å (Tengner, Zeitschrift für anorganische und allgemeine Chemie 239, 126, 1938; COD 1539163). Cells that old were often given in kX units, and so may be 0.2% too short. The relaxed volume is 2.0% larger. In the measured cell, the relaxed fractional coordinates put every atom within 0.06 Å of its measured place."], "notes_on_the_results": {"notes": ["Relaxed NiTe₂: space group P-3m1, 3 atoms in the primitive cell, 23.39 Å³ per atom, 7.43 g/cm³", "Neighbours: Ni has 6 Te at 2.58 Å [NiTe₆ octahedron, angles 83 to 97°]. Te has 3 Ni at 2.58 Å. The shortest Ni–Ni distance is 3.86 Å.", "The strongest bonds, judged by their lengths, form layers, and the shortest contact between those is Te–Te at 3.61 Å.", "Formation energy: −0.225 eV per atom, from ferromagnetic fcc Ni (space group Fm-3m) and trigonal Te (space group P3_121).", "Magnetism: no moments.", "This is the lowest state found from six collinear starts. On the structure relaxed from parallel spins, rougher runs with fewer k-points give the states these energies in meV per Ni: parallel (0.2 μB on Ni), −2.4; no moments, 0. With each relaxed and with the full k-points, the lowest of them loses its moments.", "Band gap (r²SCAN): none, so it is a metal. The density of states at the Fermi level, averaged over about 0.1 eV, is 0.51 per eV per atom.", "In r²SCAN it is a metal with spin–orbit coupling and without it. The coupling raises the density of states at the Fermi level by 0.03 per eV per atom, to 0.54.", "In r²SCAN the coupling raises the formation energy by 0.001 eV per atom, to −0.224."]}, "run_times": {"this_calculation": ["r²SCAN single point, 9 runs: from 4 s (3 atoms, 576 k-points, light settings) to 13 s (6 atoms, 288 k-points, spin-polarised, light settings) on 4 vCPUs, summing to 66 s.", "r²SCAN relaxation (3 atoms, 700 k-points, 7 steps): 10 s on 4 vCPUs (AMD EPYC).", "r²SCAN relaxation, 3 runs (3 atoms, 3,468 k-points, 6 steps): from 10 s to 42 s (spin-polarised) on 16 vCPUs, summing to 83 s.", "r²SCAN single point with band energies (3 atoms, 700 k-points, bands at 377 k-points): 8 s on 4 vCPUs (AMD EPYC).", "r²SCAN single point with density of states (3 atoms, 2,304 k-points): 10 s on 4 vCPUs (AMD EPYC).", "r²SCAN+SOC single point with density of states (3 atoms, 2,304 k-points): 9 s on 16 vCPUs (AMD EPYC).", "Together these used 31 vCPU-minutes."]}}